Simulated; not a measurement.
{"step": "Al(CH3CH(CH3)O)I* → Al(CH3CH(CH3)O)* + I*", "face": "γ-TiAl(110)", "about": "Part of a network of reactions for the thermal atomic layer deposition of TiAl on itself. The slab was cut from the crystal at rev-vdW-DF2's lattice (a = 2.808, c = 4.064 Å), and is 8.4 Å thick, with its lowest 57% of atoms held and Al outermost. Its indices are those of the usual four-atom cell, whose a is √2 times that one. In rev-vdW-DF2 it had the lowest surface energy, by only 1 to 3%, of 8 endings of 5 low-index faces that aren't polar, each in its smallest cell, at chemical potentials midway between those of the film's equilibria with its two neighbouring solids. In rev-vdW-DF2's tests of this slab with Cl, CO and an adatom, a finer k-mesh than the energies' moved an energy of adsorption by up to 0.02 eV (1.3%), a wider cell (where the site was the same) by 0.02 eV (1.4%), and more held layers by 0.09 eV (6.0%), where the percentages are of those energies' mean size. The film is taken to be this form of the crystal, though it may grow in another, or be amorphous. The clean slab has no moment in rev-vdW-DF2, but r²SCAN+rVV10 has a magnetic state that is 5 meV an atom lower, which isn't used.", "method": "Plane-wave PAW DFT in our DFT code. rev-vdW-DF2 made the structures and vibrations, from starts that learned potentials proposed, and r²SCAN+rVV10, optB88-vdW and RPBE are single points on those structures. optB88-vdW is close kin to rev-vdW-DF2, so their agreement shows little, and RPBE has no dispersion, so it binds large fragments too weakly. A star marks what is adsorbed. Each fragment is alone in its cell on a clean face, where a film that grows is crowded and rough. Energies are electronic, with no zero-point energy unless they say so. The slab is Al48Ti36, with its lowest 48 atoms held, in a cell of 1.37 nm² by 27.5 Å, with a dipole correction. Its k-mesh is 2×2 shifted for structures and 3×3 for energies, which are extrapolated from a Gaussian smearing of 0.2 eV. Each energy had a search for lower electronic states. rev-vdW-DF2's also tested for a magnet, and the other methods have spin only where it found one. Wavenumbers are with the slab held still, so by the reduced mass the stretch of a bond to one of its atoms is too low, by up to about half where that atom is much the lighter. Reactants and products are each at their lowest found, and apart, from runs that aren't among those timed here. Atoms count as bonded within 1.22 times the sum of their covalent radii plus 0.1 Å, and hollows of different stacking aren't told apart.", "search": "The learned potential PET-MAD began 18 scans and 40 guesses with the bonds half made, and refined the lowest, which it also tried at 24 other places. Another learned potential climbed from 32 copies of the lowest tops. DFT tried 4 of the lowest paths, and a lower one may exist. Moves between sites and conformers are taken to be faster than the step. One calculator jumped between all these structures, which is the likely cause of any warning on its trajectory's energy.", "known_errors": ["Against 15 barriers of small molecules on Ru, Rh, Ir and NiAl, derived from measurements (three are those of functionals that match molecular beams, one of them RPBE), the mean absolute error was 0.41 eV (46% of the mean size) in rev-vdW-DF2, 0.50 (55%) in r²SCAN+rVV10, 0.35 (39%) in optB88-vdW and 0.16 (18%) in RPBE. On average rev-vdW-DF2 put the 7 from the gas 0.56 eV (77%) too low, the 5 splittings on the surface 0.29 eV (31%) too low and the 3 recombinations 0.28 eV (22%) too high. In rev-vdW-DF2, 29 differences between them of over 0.2 eV (0.87 on average) were 58% off, and 86% had the right sign. So rev-vdW-DF2 missed our pass mark (0.2 eV and 25%, with differences under 50% off and 85% right in sign). RPBE met it. Trends between faces are barely tested. No measured case had a halogen, a precursor or a large ligand, or was on Mo or a silicide.", "In all 26 whole reactions that were checked against tabulated enthalpies (of metal halides, carbonyls and RuO₄), all four methods put the way from the gaseous precursor to the film too far uphill, by a mean 1.6 to 1.9 eV a molecule (47% to 57% of the mean size). Their spread doesn't show this error, and how it's shared among the steps is unknown.", "A random 162 steps were searched again on PET-MAD alone, about three times as hard and from another seed. In rev-vdW-DF2 its top was over 0.1 eV lower (about 14% of a typical barrier) in 24, and that much higher in 11. Only 10 of the lower ones were converged saddles that lead to the products, and those were at most 0.5 eV lower.", "As a test of the program alone, VASP made r²SCAN+rVV10 single points on the same structures for 1099 steps of smaller fragments without spin. Its barriers differed from our DFT code's by a mean 0.004 eV (0.6% of their mean size), and by at most 0.03."], "outcome": "The top is a saddle that was converged on DFT's forces, with a negative curvature along its mode. DFT relaxations from its two sides gave the structures before and after it. Those could stop at 0.05 eV/Å, so either may be a shelf and no true minimum.", "top_above_the_reactants_eV": {"rev-vdW-DF2": 0.66, "r²SCAN+rVV10": 0.75, "optB88-vdW": 0.68, "RPBE": 0.71, "range": "0.09 eV, 13% of their mean size (0.09 eV without RPBE)"}, "reaction_energy_eV": {"rev-vdW-DF2": 0.71, "r²SCAN+rVV10": 0.77, "optB88-vdW": 0.74, "RPBE": 0.5, "range": "0.27 eV, 40% of their mean size (0.06 eV without RPBE)", "signs": "agree"}, "rates": {"about": "By transition-state theory, at kT/h over the highest in free energy of the top and the two sides, with no tunnelling, diffusion or count of equivalent paths. Where two fragments meet, a constant is per site, and is to be multiplied by both coverages. The adsorbate's atoms vibrate harmonically on a rigid slab, with imaginary modes and those under 50 cm⁻¹ raised to that, which understates the entropy of what is loosely bound.", "°C": [200, 300, 400], "forward": {"rev-vdW-DF2_zero_point_change_to_the_top_eV": -0.01, "rev-vdW-DF2_prefactor_over_the_top_at_300_°C_per_s": "3.3e+12", "log10_rate_constant_per_s": {"rev-vdW-DF2": [5.6, 6.8, 7.7], "r²SCAN+rVV10": [4.7, 6.1, 7.0], "optB88-vdW": [5.4, 6.7, 7.6], "RPBE": [5.1, 6.4, 7.3], "range": [0.9, 0.7, 0.7], "range_without_RPBE": [0.9, 0.7, 0.7]}}, "backward": {"rev-vdW-DF2_zero_point_change_to_the_top_eV": 0.0, "rev-vdW-DF2_prefactor_over_the_top_at_300_°C_per_s": "3.5e+11", "log10_rate_constant_per_s": {"rev-vdW-DF2": [12.1, 12.0, 11.9], "r²SCAN+rVV10": [11.7, 11.7, 11.7], "optB88-vdW": [12.2, 12.1, 12.0], "RPBE": [9.4, 9.7, 10.0], "range": [2.8, 2.4, 2.0], "range_without_RPBE": [0.5, 0.4, 0.3]}}}, "in_rev-vdW-DF2": {"apart": {"Al(CH3CH(CH3)O)I*": "Al to 4 Al and 1 Ti; O to 1 Al", "Al(CH3CH(CH3)O)*": "Al to 4 Al and 1 Ti", "I*": "I to 2 Al"}, "along_the_path": {"before": {"eV_against_the_top_on_the_structures_mesh": -0.63, "parting_Al1–I13_Å": 2.58, "bonded": "Al to 4 Al and 1 Ti; O to 1 Al"}, "top": {"eV_against_the_top_on_the_structures_mesh": 0.0, "parting_Al1–I13_Å": 3.64, "bonded": "Al to 4 Al and 1 Ti; O to 1 Al; I to 2 Al"}, "after": {"eV_against_the_top_on_the_structures_mesh": -0.01, "parting_Al1–I13_Å": 4.13, "bonded": "Al to 4 Al and 2 Ti; O to 1 Al; I to 2 Al"}}, "at_the_top": {"bonds_to_the_slab_Å": {"Al1–Ti(s)": [2.53], "Al1–Al(s)": [2.65, 2.66, 2.89, 2.93], "O12–Al(s)": [1.96], "I13–Al(s)": [2.78, 3.11]}, "own_bonds_Å": {"C2–C6": 1.52, "C6–C8": 1.52, "Al1–O12": 1.83, "C6–O12": 1.46}, "bader_charge_e": -1.33, "bader_charges_e": {"Al1": 0.3, "C2": 0.02, "C6": 0.46, "C8": 0.01, "O12": -1.47, "I13": -0.69}, "work_function_eV": {"clean": 4.29, "with_it": 4.03}, "d_band_centre_of_the_bonded_atoms_when_clean_eV": 1.13, "largest_move_of_a_slab_atom_Å": 0.23, "wavenumbers_cm-1": "20i 26 32 43 62 88 111 145 169 200 232 261 277 344 408 509 551 825 906 915 925 1085 1131 1154 1309 1324 1352 1367 1430 1430 1442 1452 2876 2929 2938 2995 3008 3017 3023", "structure_Å": "Al1 0.00 0.00 1.10; C2 2.97 1.39 3.66; H3 3.12 0.32 3.89; H4 3.15 1.98 4.57; H5 3.72 1.69 2.91; C6 1.56 1.62 3.14; H7 1.43 2.69 2.87; C8 0.49 1.21 4.13; H9 0.57 1.80 5.06; H10 -0.52 1.39 3.71; H11 0.58 0.14 4.38; O12 1.39 0.86 1.92; I13 1.81 -2.78 2.59; Ti(s) 0.15 -0.33 -1.41; Al(s) 2.12 -1.71 0.04; Al(s) -2.08 -1.68 0.01; Al(s) 2.20 1.12 0.16; Al(s) -2.19 1.09 0.06; Al(s) 2.04 -4.54 0.04"}}, "notes": ["In rev-vdW-DF2, optB88-vdW the top lies below the reactants or the products, so the barrier is only the rise to the higher of those."], "run_times": ["a search for a fragment's poses with the learned potential PET-MAD (97 atoms): 660 s on 16 vCPUs (AMD EPYC).", "a search for a step's saddles with the learned potential PET-MAD (97 atoms): 1,776 s on 16 vCPUs (AMD EPYC).", "rev-vdW-DF2 search for a saddle and its ends in our DFT code, with the learned potential PET-MAD choosing the steps, 2 runs (97 atoms): 536 to 1,628 s each on 16 vCPUs (AMD EPYC).", "rev-vdW-DF2 relaxation of a slab in our DFT code (84 atoms): 24 s on 16 vCPUs (AMD EPYC).", "rev-vdW-DF2 single point on a slab in our DFT code, with a search for lower electronic states, 3 runs (84 to 97 atoms): 22 to 331 s each on 16 vCPUs (AMD EPYC).", "r²SCAN+rVV10 single point on a slab in our DFT code, with a search for lower electronic states, 2 runs (84 to 97 atoms): 122 to 608 s each on 16 vCPUs (AMD EPYC, Intel Xeon).", "optB88-vdW single point on a slab in our DFT code, with a search for lower electronic states, 2 runs (84 to 97 atoms): 37 to 194 s each on 16 vCPUs (AMD EPYC, Intel Xeon).", "RPBE single point on a slab in our DFT code, with a search for lower electronic states, 2 runs (84 to 97 atoms): 27 to 43 s each on 16 vCPUs (AMD EPYC).", "searches for saddles and their ends with a learned potential, and not DFT (97 atoms): 15 s on one shared H100.", "rev-vdW-DF2 force constants of an adsorbate by finite differences in our DFT code, 3 runs (97 atoms): 496 to 608 s each on 16 vCPUs (AMD EPYC, Intel Xeon)."]}